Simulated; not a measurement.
{"material": "amorphous Zr₄₂Al₃₀Hf₂₈ oxynitride with 10% N", "nominal_atomic_percent": {"Al": 10.86, "Hf": 10.14, "N": 6.38, "O": 57.41, "Zr": 15.21}, "how_its_cells_were_made": "The learned potential PET-MAD-S 1.6 cooled 6 melts of about 99 atoms (starting temperature 3900 to 4500 K) at 87 to 99 K/ps, with its pressure corrected to DFT's, to 45% of their starting temperature, and then to 300 K in a few ps. VASP, in r²SCAN+rVV10 without spin, then relaxed each glass's atoms and volume at 0 K. Springs kept the hot anions from pairing. So fast a quench leaves more disorder than a real glass has, and the composition may really crystallise or unmix.", "cell": "Number 5 of 6. One cell's values scatter about the glass's.", "atoms_in_the_cell": {"Al": 11, "Hf": 10, "N": 7, "O": 58, "Zr": 16}, "structure": {"method": "A learned potential's quench, last relaxed in r²SCAN+rVV10 by our DFT code.", "cubic_cell_side_angstrom": 10.626, "positions_angstrom": {"Al": [[4.34, 6.14, 8.58], [0.31, 0.27, 3.79], [7.73, 2.34, 5.87], [4.35, 7.07, 0.91], [2.94, 4.4, 0.27], [2.7, 6.87, 5.81], [5.15, 4.06, 2.43], [2.04, 10.24, 10.36], [8.97, 7.77, 9.85], [9.74, 10.2, 9.56], [0.62, 8.11, 4.25]], "Hf": [[8.15, 2.22, 9.5], [10.54, 1.72, 6.85], [2.61, 3.17, 8.13], [2.44, 2.21, 4.12], [5.66, 1.19, 3.64], [8.15, 10.0, 4.63], [6.96, 4.94, 0.07], [9.68, 7.99, 6.91], [7.98, 4.8, 4.44], [1.44, 5.19, 3.18]], "N": [[8.53, 4.24, 9.17], [1.13, 1.1, 5.25], [6.0, 9.3, 4.29], [6.67, 4.19, 6.07], [0.8, 6.93, 5.78], [0.64, 3.76, 7.76], [9.93, 9.34, 4.05]], "O": [[9.55, 0.99, 8.54], [10.11, 7.93, 0.69], [4.18, 2.14, 9.02], [5.68, 0.14, 9.89], [2.64, 9.64, 8.84], [0.71, 6.25, 9.38], [10.08, 1.48, 2.71], [1.81, 1.31, 7.72], [3.62, 5.76, 6.92], [2.82, 1.03, 0.39], [8.08, 6.67, 3.72], [5.33, 7.7, 8.07], [6.25, 1.3, 5.55], [2.38, 8.97, 0.96], [1.75, 0.63, 2.69], [0.68, 7.09, 2.8], [2.05, 9.14, 4.24], [8.08, 4.5, 1.88], [8.92, 5.93, 6.12], [10.09, 4.91, 3.86], [0.42, 9.59, 6.71], [0.18, 5.35, 1.13], [7.8, 2.8, 4.05], [4.27, 7.84, 2.53], [5.43, 5.63, 1.22], [5.48, 8.41, 0.33], [7.52, 8.29, 2.07], [5.66, 6.81, 5.41], [3.43, 8.43, 6.23], [8.48, 7.03, 8.3], [3.93, 2.96, 6.54], [4.98, 0.15, 1.89], [9.77, 2.75, 0.36], [1.63, 3.33, 10.31], [4.8, 10.3, 7.32], [6.01, 5.46, 8.93], [3.79, 0.61, 4.25], [6.44, 3.01, 10.29], [1.63, 3.95, 4.96], [8.22, 9.39, 10.11], [8.21, 6.49, 0.21], [9.28, 3.32, 6.14], [7.91, 1.04, 0.54], [6.09, 2.53, 2.11], [4.03, 3.44, 1.17], [3.46, 4.71, 9.26], [3.08, 5.95, 4.3], [3.57, 7.19, 9.9], [0.39, 0.13, 10.62], [7.22, 2.05, 7.72], [4.34, 3.2, 3.89], [2.72, 5.84, 1.33], [7.48, 0.43, 2.94], [5.96, 5.11, 3.63], [10.19, 8.68, 8.8], [8.88, 0.89, 5.73], [1.73, 3.28, 2.47], [7.9, 8.82, 6.3]], "Zr": [[0.13, 4.86, 6.02], [4.84, 1.7, 0.34], [0.92, 1.88, 1.13], [3.31, 9.68, 2.79], [1.29, 7.15, 0.43], [6.13, 7.44, 3.4], [8.35, 2.34, 2.11], [9.23, 6.53, 2.03], [4.58, 9.1, 9.23], [10.54, 4.46, 9.74], [6.9, 9.84, 1.01], [4.78, 4.74, 5.4], [2.21, 10.15, 6.55], [5.3, 1.6, 7.42], [7.61, 5.26, 7.64], [5.6, 8.64, 6.21]]}}, "density": {"method": "The volume that VASP's r²SCAN+rVV10 gave after the learned potential's quench.", "known_error": "It was 4% from the measured density (root mean square) in 45 oxide glasses and dense films.", "g_per_cm3": 6.32}, "thermal_conductivity": {"method": "Calculated by the harmonic theory of Allen and Feldman, in r²SCAN+rVV10 without spin, by our plane-wave PAW DFT code. That relaxed the cell's atoms again at its volume, to 0.003 eV/Å, and found its force constants by perturbation theory, at 500 eV and Γ. They were interpolated to 4×4×4 wavevectors, with the long-ranged forces of the Born charges. A mode's diffusivity sums its couplings to the others by the heat flux, and we gave that sum's delta function a Gaussian's standard deviation of 1.2 meV, which is four spacings of the lower half of the modes. The modes have Bose–Einstein statistics, and the structure is frozen at every temperature. Anharmonicity, the long free paths of sound waves, any electrons' heat and a film's interfaces are left out.", "known_error": "It usually reads low, and it failed its check on films. For about 55 bulk oxide glasses at room temperature, it gave a median 0.8 of the measured value, and 0.65 to 1.1 for eight in ten. About a quarter of those were measured as diffusivities, which we multiplied by our own heat capacities. For 19 oxide and nitride films the median was 0.8 too, but that range was 0.5 to 1.6, and it predicted the changes between one laboratory's films no better than assuming none. In–Zn and In–Ga–Zn oxides read 0.45 to 0.75, and no oxide of Hf or Zr could be checked. Other temperatures are nearly unchecked, and the cold values can be much lower still, as Si₃N₄'s was at 100 K.", "at_300_k_w_per_m_k": 0.958, "along_x_y_and_z_at_300_k_w_per_m_k": [0.917, 0.978, 0.979], "by_temperature_w_per_m_k": {"100 K": 0.419, "150 K": 0.613, "200 K": 0.764, "250 K": 0.876, "300 K": 0.958, "400 K": 1.06, "500 K": 1.12, "600 K": 1.16}}, "dielectric_response": {"method": "Perturbation theory in r²SCAN+rVV10 by our DFT code, on a shifted 2×2×2 mesh, with the ions' part from the harmonic modes at Γ. One soft mode can dominate that part in a cell.", "known_error": "These weren't themselves checked against measurements. In 356 oxide cells both constants were a median 2% above those of a method in VASP, whose static constant erred by about 25% against measured oxides. That one was 1.6 to 1.8 times too high for five of nine films with much La or Zr, and only 0.4 to 0.6 of the four highest measured constants, those of Nb₂O₅, SrTa₂O₆, LaLuO₃ and a bismuth borate.", "electronic_dielectric_constant": 4.55, "static_dielectric_constant": 20.7, "mean_born_charges_e": {"Al": 3.03, "Hf": 4.87, "N": -2.99, "O": -2.44, "Zr": 5.01}}, "run_times": ["r²SCAN+rVV10 relaxation, perturbation theory with a field and Allen–Feldman sums in our DFT code (102 atoms): 613 s on 16 vCPUs (AMD EPYC)."]}